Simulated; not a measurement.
{"formula": "Cs2Ge2Se5", "space_group": "C2/c", "property": "surface energy and band edges", "of": {"face": "(1 1 0)", "termination": "Cs, with Se at 0.86 Å and 2 Se at 1.97 Å beneath it as cut"}, "method": {"name": "r²SCAN+rVV10 on a slab, with HSE06 for the band edges that are marked so", "program": "dft", "known_error": "In our tests on ten faces, ionisation energies were on average 0.4 eV off in HSE06 and 0.8 in r²SCAN, and up to 1.1 and 1.7 too low (MgO), and seven faces' affinities 0.3 and 0.4 eV off on average, and up to 0.9 and 1.2; the surface energy is untested."}, "notes": ["The cut isn't flat, but goes round some atoms.", "The cut breaks 16.3 Cs–Se (3.60 to 4.33 Å) bonds per nm², for the two new faces together.", "The slab is bare and stoichiometric. A learned potential (PET-OMat) chose its cut and starting positions, from which r²SCAN+rVV10 relaxed it, with its middle held. A reconstruction may have been missed.", "The remaining notes are on the crystal's structure and ground state.", "The gap in r²SCAN+rVV10 is typically 20 to 30% too narrow, by our tests."], "structure": {"cell": {"a": 16.296, "b": 16.477, "c": 9.784, "beta": 107.92}, "sites": [["Cs", "8f", 0.1342, 0.0703, 0.1366], ["Cs", "8f", 0.1528, 0.364, 0.3851], ["Ge", "8f", 0.0658, 0.2034, 0.6218], ["Ge", "8f", 0.108, 0.3701, 0.9046], ["Se", "4e", 0, 0.5451, 0.25], ["Se", "4e", 0, 0.8861, 0.25], ["Se", "8f", 0.0444, 0.2828, 0.0384], ["Se", "8f", 0.1157, 0.1282, 0.4705], ["Se", "8f", 0.177, 0.284, 0.7746], ["Se", "8f", 0.2105, 0.4442, 0.0642]], "relaxed_in": "r²SCAN+rVV10", "starting_structure": "a calculated one from the Open Quantum Materials Database", "slab": {"atoms": 72, "thickness_A": 22.6, "surface_cell": {"a": 9.78, "b": 11.59, "gamma": 77.5}}}, "values": {"surface_energy_J_per_m2": 0.25, "ionisation_energy_eV": 4.41, "electron_affinity_eV": 2.31, "ionisation_energy_hse06_eV": 4.75, "electron_affinity_hse06_eV": 2.06, "gap_at_face_eV": 2.1, "tensile_surface_stress_averaged_over_directions_N_per_m": 0.1, "outer_atoms_move_out_from_slab_middle_A": {"Cs": -0.36}}, "ground_state": {"method": "r²SCAN+rVV10", "program": "dft", "energy_above_hull_meV_per_atom": 0, "magnetic_order": "none"}, "notes_on_the_results": {"notes": ["Another cut of this face gives 0.24 J/m²."]}, "run_times": {"this_property": ["The learned potential PET-OMat, first guess at the structure, which DFT may not use (36 atoms): 12 s on 4 vCPUs (AMD EPYC).", "The learned potential PET-OMat, screening and relaxations of candidate slabs, 4 runs: from 1.7 min (at most 128 atoms, 1 face) to 8.0 min (at most 128 atoms, 12 faces) on 16 vCPUs, summing to 16 min.", "r²SCAN+rVV10 relaxation in a fixed cell, 8 runs (cell with vacuum): from 35 s (72 atoms, 2 k-points, 6 steps) to 2.3 min (72 atoms, 4 k-points, 6 steps) on 16 vCPUs, summing to 11 min.", "r²SCAN+rVV10 single point, 15 runs: from 12 s (36 atoms, 4 k-points, cell with vacuum) to 2.4 min (108 atoms, 6 k-points, cell with vacuum) on 16 vCPUs, summing to 12 min.", "r²SCAN+rVV10 single point with band energies, 6 runs: from 15 s (36 atoms, 9 k-points, bands at 1 k-point) to 3.1 min (108 atoms, 6 k-points, bands at 12 k-points, cell with vacuum) on 16 vCPUs, summing to 9.5 min.", "HSE06 single point with band energies (36 atoms, 3 k-points, bands at 3 k-points): 65 s on 32 vCPUs (Intel Xeon).", "HSE06 single point, 4 runs (cell with vacuum): from 98 s to 3.6 min (both of those: 36 atoms, 4 k-points) on 16 vCPUs, summing to 10 min.", "Together these used 16 vCPU-hours.", "These runs were for 4 cuts of its faces together."]}}